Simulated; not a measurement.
{"formula": "Ni8AlAs2", "space_group": "Immm", "property": "Bader charges", "method": {"name": "r²SCAN, with Bader's analysis of the density", "program": "our DFT code", "known_error": "In our tests on over 100 crystals, our DFT code's and VASP's mean charges of an element differed by 0.01 e in the median, and by about 0.3 e at most, in perchlorates, where our DFT code's match a calculation with all the electrons."}, "notes": ["Sites are numbered by element in the order of the structure's list, and are given only where an element's atoms differ by 0.05 e or more.", "A Bader charge is not an oxidation state: in a salt it's usually smaller, and in an alloy it also counts how the atoms share the space.", "Our own script averages the atoms' charges, and gives any maximum of the density on a bond between two like atoms of a non-metal or metalloid to those atoms.", "Electrons between the atoms, as in an electride, count as an atom's unless the density has a maximum there."], "structure": {"cell": {"a": 3.597, "b": 6.499, "c": 10.93}, "sites": [["Ni", "4g", 0, 0.2855, 0], ["Ni", "4i", 0, 0, 0.1514], ["Ni", "8l", 0, 0.2337, 0.3342], ["Al", "2b", 0, 0.5, 0.5], ["As", "4j", 0.5, 0, 0.3254]], "relaxed_in": "r²SCAN", "starting_structure": "a calculated one from the Alexandria database"}, "values": {"mean_charges_e": {"Ni": -0.2, "Al": 2.03, "As": -0.21}, "charges_of_unlike_sites_e": {"Ni1": -0.16, "Ni2": -0.4, "Ni3": -0.12}, "mean_basin_volumes_Å3": {"Ni": 11.8, "Al": 5.1, "As": 14.3}}, "ground_state": {"method": "r²SCAN", "program": "our DFT code", "energy_above_hull_meV_per_atom": 39, "magnetic_order": "none"}, "run_times": {"this_property": ["Our DFT code, r²SCAN single point with Bader charges (11 atoms, 768 k-points): 54 s on 4 vCPUs (AMD EPYC)."]}}